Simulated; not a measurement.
{"material": "amorphous Al₂Sr₂O₅ on 4H-SiC", "family": "amorphous insulators on GaN and silicon carbide", "design": {"channel": "4H-SiC", "host": "Sr", "guest": "Al", "share": 0.5, "nitrogen": 0}, "what": "one periodic stack of amorphous Al₂Sr₂O₅ and 4H-SiC(0001), with two interfaces", "formula": "Al24Sr24C120H24O72Si120", "method": "Quenched from the melt with the learned potential PET-MAD, and partly relaxed in r²SCAN with the channel's inner planes held. The barriers use this stack's line-up, HSE06 edges for the channel, and dielectric-dependent PBE0 edges for the vibrating glass. The channel is two mirrored halves, whose backs are capped with hydrogen and face each other across a gap.", "check_against_measurements": {"summary": "Barriers for holes were compared with 18 photoemission values from three groups, mostly of simple oxides on GaN. A change of insulator within one group's values was 0.63 eV off, against 1.03 eV for predicting no change, but among the metal oxides alone it was hardly better than predicting no change. Barriers for electrons failed the same check (1.6 eV off, no better than no change), and oxynitrides, the interface's own dipole and the other properties are unchecked.", "properties": {"barrier for holes": {"bar": "missed, with an error in a change of 0.63 eV, where 0.5 was allowed and predicting no change gives 1.03", "least_change_taken_as_resolved": "0.65 eV"}}, "failed": {"barrier for electrons": "an error in a change of 1.63 eV, against a bar of 0.50 and 1.60 for predicting no change"}}, "known_limit": "Against 12 measured cases on GaN and SiC, ten of this method's conduction edges were within about 0.8 eV, as often high as low. MgO's was about 3 eV too low, and that of an oxide of Al and Ti 1.5 eV too high. So a change in the barrier for electrons between insulators was no better than predicting none.", "caveats": ["By our own rule, a cell is partly crystallised if its cations' strongest Bragg peak is over half a perfect crystal's. Glassy ones have 0.15 to 0.4 of it, and some lie between.", "The hybrid's gaps of these glasses can miss those of real films by about 2 eV either way. Silica's is 9.9 eV against a measured 8.9 (Afanas'ev and Stesmans, 2000), and MgO's barriers on GaN are 2.3 eV for holes and 0.1 for electrons, against a measured 1.2 and 2.8 (Supardan and colleagues, 2019)."], "against_photoemission": "This very pair wasn't compared. In the check's Al₂O₃ on 4H-SiC, the insulator's conduction edge over the channel's valence edge is 0.82 eV below one group's measured value, and the barrier for holes is 0.71 eV above one group's measured value. In the check's Al₂Hf₂O₇ on 4H-SiC, the insulator's conduction edge over the channel's valence edge is 0.24 eV below one group's measured value, and the barrier for holes is 1.01 eV above one group's measured value. This design may miss by another amount.", "quench_ps": 13.8, "partly_crystallised": false, "strongest_bragg_peak_of_the_cations": 0.164, "barriers_ev": {"electrons": 0.067, "holes": 2.939}, "r2scan_gap_at_one_k_point_ev": 2.549, "largest_force_left_ev_angstrom": 0.077, "structure_from_learned_potential": {"lattice_angstrom": [[9.228, 5.328, 0.0], [-9.228, 5.328, 0.0], [0.0, 0.0, 47.433]], "sites_fractional": [["Si", 0.9979, 0.5012, 0.5763], ["Si", 0.1677, 0.8347, 0.5761], ["Si", 0.003, 0.9978, 0.5774], ["Si", 0.1656, 0.3354, 0.5769], ["Si", 0.3308, 0.6688, 0.5761], ["Si", 0.3302, 0.166, 0.5804], ["Si", 0.4957, 0.5065, 0.5794], ["Si", 0.6688, 0.8443, 0.5794], ["Si", 0.5003, 0.0044, 0.5776], ["Si", 0.6666, 0.3369, 0.5794], ["Si", 0.8329, 0.6688, 0.5787], ["Si", 0.8384, 0.1722, 0.5775], ["C", 0.1656, 0.668, 0.5632], ["C", 0.334, 0.0031, 0.5648], ["C", 0.1668, 0.1681, 0.5649], ["C", 0.3322, 0.5027, 0.5639], ["C", 0.5001, 0.8365, 0.5649], ["C", 0.4978, 0.3372, 0.5666], ["C", 0.6658, 0.6723, 0.5667], ["C", 0.8364, 0.0034, 0.5649], ["C", 0.6685, 0.1702, 0.565], ["C", 0.8311, 0.5021, 0.5647], ["C", 0.9995, 0.8315, 0.5637], ["C", 0.0004, 0.336, 0.5638], ["Si", 0.1663, 0.6668, 0.524], ["Si", 0.3337, 0.0011, 0.5248], ["Si", 0.167, 0.1668, 0.525], ["Si", 0.3334, 0.5001, 0.5244], ["Si", 0.5004, 0.834, 0.5248], ["Si", 0.4993, 0.334, 0.5258], ["Si", 0.6664, 0.6677, 0.5256], ["Si", 0.8337, 0.0003, 0.5249], ["Si", 0.6669, 0.1675, 0.525], ["Si", 0.8325, 0.5003, 0.5249], ["Si", 0.9996, 0.8326, 0.5244], ["Si", 0.9997, 0.3333, 0.5243], ["C", 0.1667, 0.5, 0.5115], ["C", 0.3333, 0.8333, 0.5115], ["C", 0.1667, 1.0, 0.5115], ["C", 0.3333, 0.3333, 0.5115], ["C", 0.5, 0.6667, 0.5115], ["C", 0.5, 0.1667, 0.5115], ["C", 0.6667, 0.5, 0.5115], ["C", 0.8333, 0.8333, 0.5115], ["C", 0.6667, 1.0, 0.5115], ["C", 0.8333, 0.3333, 0.5115], ["C", 0.0, 0.6667, 0.5115], ["C", 0.0, 0.1667, 0.5115], ["Si", 0.1667, 0.5, 0.4716], ["Si", 0.3333, 0.8333, 0.4716], ["Si", 0.1667, 1.0, 0.4716], ["Si", 0.3333, 0.3333, 0.4716], ["Si", 0.5, 0.6667, 0.4716], ["Si", 0.5, 0.1667, 0.4716], ["Si", 0.6667, 0.5, 0.4716], ["Si", 0.8333, 0.8333, 0.4716], ["Si", 0.6667, 1.0, 0.4716], ["Si", 0.8333, 0.3333, 0.4716], ["Si", 0.0, 0.6667, 0.4716], ["Si", 0.0, 0.1667, 0.4716], ["C", 0.1667, 0.6667, 0.4583], ["C", 0.3333, 0.0, 0.4583], ["C", 0.1667, 0.1667, 0.4583], ["C", 0.3333, 0.5, 0.4583], ["C", 0.5, 0.8333, 0.4583], ["C", 0.5, 0.3333, 0.4583], ["C", 0.6667, 0.6667, 0.4583], ["C", 0.8333, 0.0, 0.4583], ["C", 0.6667, 0.1667, 0.4583], ["C", 0.8333, 0.5, 0.4583], ["C", 0.0, 0.8333, 0.4583], ["C", 0.0, 0.3333, 0.4583], ["Si", 0.1667, 0.6667, 0.4185], ["Si", 0.3333, 0.0, 0.4185], ["Si", 0.1667, 0.1667, 0.4185], ["Si", 0.3333, 0.5, 0.4185], ["Si", 0.5, 0.8333, 0.4185], ["Si", 0.5, 0.3333, 0.4185], ["Si", 0.6667, 0.6667, 0.4185], ["Si", 0.8333, 0.0, 0.4185], ["Si", 0.6667, 0.1667, 0.4185], ["Si", 0.8333, 0.5, 0.4185], ["Si", 0.0, 0.8333, 0.4185], ["Si", 0.0, 0.3333, 0.4185], ["C", 1.0, 0.5, 0.4053], ["C", 0.1667, 0.8333, 0.4053], ["C", 0.0, 0.0, 0.4053], ["C", 0.1667, 0.3333, 0.4053], ["C", 0.3333, 0.6667, 0.4053], ["C", 0.3333, 0.1667, 0.4053], ["C", 0.5, 0.5, 0.4053], ["C", 0.6667, 0.8333, 0.4053], ["C", 0.5, 1.0, 0.4053], ["C", 0.6667, 0.3333, 0.4053], ["C", 0.8333, 0.6667, 0.4053], ["C", 0.8333, 0.1667, 0.4053], ["Si", 1.0, 0.5, 0.3654], ["Si", 0.1667, 0.8333, 0.3654], ["Si", 0.0, 0.0, 0.3654], ["Si", 0.1667, 0.3333, 0.3654], ["Si", 0.3333, 0.6667, 0.3654], ["Si", 0.3333, 0.1667, 0.3654], ["Si", 0.5, 0.5, 0.3654], ["Si", 0.6667, 0.8333, 0.3654], ["Si", 0.5, 1.0, 0.3654], ["Si", 0.6667, 0.3333, 0.3654], ["Si", 0.8333, 0.6667, 0.3654], ["Si", 0.8333, 0.1667, 0.3654], ["C", 0.1667, 0.6667, 0.3521], ["C", 0.3333, 0.0, 0.3521], ["C", 0.1667, 0.1667, 0.3521], ["C", 0.3333, 0.5, 0.3521], ["C", 0.5, 0.8333, 0.3521], ["C", 0.5, 0.3333, 0.3521], ["C", 0.6667, 0.6667, 0.3521], ["C", 0.8333, 0.0, 0.3521], ["C", 0.6667, 0.1667, 0.3521], ["C", 0.8333, 0.5, 0.3521], ["C", 0.0, 0.8333, 0.3521], ["C", 0.0, 0.3333, 0.3521], ["H", 0.1667, 0.6667, 0.3296], ["H", 0.3333, 0.0, 0.3296], ["H", 0.1667, 0.1667, 0.3296], ["H", 0.3333, 0.5, 0.3296], ["H", 0.5, 0.8333, 0.3296], ["H", 0.5, 0.3333, 0.3296], ["H", 0.6667, 0.6667, 0.3296], ["H", 0.8333, 0.0, 0.3296], ["H", 0.6667, 0.1667, 0.3296], ["H", 0.8333, 0.5, 0.3296], ["H", 0.0, 0.8333, 0.3296], ["H", 0.0, 0.3333, 0.3296], ["Si", 0.0009, 0.4976, 0.9996], ["Si", 0.1654, 0.8301, 0.0012], ["Si", 0.002, 0.0002, 0.0023], ["Si", 0.1696, 0.3357, 0.001], ["Si", 0.331, 0.6658, 0.0019], ["Si", 0.3312, 0.165, 0.9987], ["Si", 0.5023, 0.5021, 0.9977], ["Si", 0.6693, 0.8369, 0.997], ["Si", 0.4939, 0.9943, 0.0006], ["Si", 0.6658, 0.3265, 0.9982], ["Si", 0.8379, 0.6663, 0.9986], ["Si", 0.8374, 0.1676, 0.0007], ["C", 0.1639, 0.6642, 0.0145], ["C", 0.3313, 0.9988, 0.0134], ["C", 0.1689, 0.1683, 0.014], ["C", 0.3363, 0.5008, 0.0132], ["C", 0.5018, 0.8328, 0.0129], ["C", 0.5011, 0.3327, 0.0114], ["C", 0.6703, 0.6695, 0.0109], ["C", 0.8329, 0.9991, 0.0134], ["C", 0.6652, 0.162, 0.0123], ["C", 0.8314, 0.496, 0.0119], ["C", 0.0004, 0.832, 0.0135], ["C", 0.0019, 0.3343, 0.014], ["Si", 0.1657, 0.6659, 0.0536], ["Si", 0.3329, 0.0, 0.0532], ["Si", 0.1675, 0.1673, 0.0534], ["Si", 0.3341, 0.4999, 0.0531], ["Si", 0.5011, 0.8335, 0.053], ["Si", 0.5004, 0.3336, 0.0521], ["Si", 0.6674, 0.6674, 0.0519], ["Si", 0.8325, 0.9993, 0.0531], ["Si", 0.6663, 0.166, 0.0528], ["Si", 0.8325, 0.4991, 0.0524], ["Si", 0.9997, 0.8326, 0.0533], ["Si", 0.0004, 0.3338, 0.0534], ["C", 0.1667, 0.5, 0.0662], ["C", 0.3333, 0.8333, 0.0662], ["C", 0.1667, 1.0, 0.0662], ["C", 0.3333, 0.3333, 0.0662], ["C", 0.5, 0.6667, 0.0662], ["C", 0.5, 0.1667, 0.0662], ["C", 0.6667, 0.5, 0.0662], ["C", 0.8333, 0.8333, 0.0662], ["C", 0.6667, 1.0, 0.0662], ["C", 0.8333, 0.3333, 0.0662], ["C", 0.0, 0.6667, 0.0662], ["C", 0.0, 0.1667, 0.0662], ["Si", 0.1667, 0.5, 0.1062], ["Si", 0.3333, 0.8333, 0.1062], ["Si", 0.1667, 1.0, 0.1062], ["Si", 0.3333, 0.3333, 0.1062], ["Si", 0.5, 0.6667, 0.1062], ["Si", 0.5, 0.1667, 0.1062], ["Si", 0.6667, 0.5, 0.1062], ["Si", 0.8333, 0.8333, 0.1062], ["Si", 0.6667, 1.0, 0.1062], ["Si", 0.8333, 0.3333, 0.1062], ["Si", 0.0, 0.6667, 0.1062], ["Si", 0.0, 0.1667, 0.1062], ["C", 0.1667, 0.6667, 0.1195], ["C", 0.3333, 0.0, 0.1195], ["C", 0.1667, 0.1667, 0.1195], ["C", 0.3333, 0.5, 0.1195], ["C", 0.5, 0.8333, 0.1195], ["C", 0.5, 0.3333, 0.1195], ["C", 0.6667, 0.6667, 0.1195], ["C", 0.8333, 0.0, 0.1195], ["C", 0.6667, 0.1667, 0.1195], ["C", 0.8333, 0.5, 0.1195], ["C", 0.0, 0.8333, 0.1195], ["C", 0.0, 0.3333, 0.1195], ["Si", 0.1667, 0.6667, 0.1593], ["Si", 0.3333, 0.0, 0.1593], ["Si", 0.1667, 0.1667, 0.1593], ["Si", 0.3333, 0.5, 0.1593], ["Si", 0.5, 0.8333, 0.1593], ["Si", 0.5, 0.3333, 0.1593], ["Si", 0.6667, 0.6667, 0.1593], ["Si", 0.8333, 0.0, 0.1593], ["Si", 0.6667, 0.1667, 0.1593], ["Si", 0.8333, 0.5, 0.1593], ["Si", 0.0, 0.8333, 0.1593], ["Si", 0.0, 0.3333, 0.1593], ["C", 1.0, 0.5, 0.1724], ["C", 0.1667, 0.8333, 0.1724], ["C", 0.0, 0.0, 0.1724], ["C", 0.1667, 0.3333, 0.1724], ["C", 0.3333, 0.6667, 0.1724], ["C", 0.3333, 0.1667, 0.1724], ["C", 0.5, 0.5, 0.1724], ["C", 0.6667, 0.8333, 0.1724], ["C", 0.5, 1.0, 0.1724], ["C", 0.6667, 0.3333, 0.1724], ["C", 0.8333, 0.6667, 0.1724], ["C", 0.8333, 0.1667, 0.1724], ["Si", 1.0, 0.5, 0.2123], ["Si", 0.1667, 0.8333, 0.2123], ["Si", 0.0, 0.0, 0.2123], ["Si", 0.1667, 0.3333, 0.2123], ["Si", 0.3333, 0.6667, 0.2123], ["Si", 0.3333, 0.1667, 0.2123], ["Si", 0.5, 0.5, 0.2123], ["Si", 0.6667, 0.8333, 0.2123], ["Si", 0.5, 1.0, 0.2123], ["Si", 0.6667, 0.3333, 0.2123], ["Si", 0.8333, 0.6667, 0.2123], ["Si", 0.8333, 0.1667, 0.2123], ["C", 0.1667, 0.6667, 0.2256], ["C", 0.3333, 0.0, 0.2256], ["C", 0.1667, 0.1667, 0.2256], ["C", 0.3333, 0.5, 0.2256], ["C", 0.5, 0.8333, 0.2256], ["C", 0.5, 0.3333, 0.2256], ["C", 0.6667, 0.6667, 0.2256], ["C", 0.8333, 0.0, 0.2256], ["C", 0.6667, 0.1667, 0.2256], ["C", 0.8333, 0.5, 0.2256], ["C", 0.0, 0.8333, 0.2256], ["C", 0.0, 0.3333, 0.2256], ["H", 0.1667, 0.6667, 0.2482], ["H", 0.3333, 0.0, 0.2482], ["H", 0.1667, 0.1667, 0.2482], ["H", 0.3333, 0.5, 0.2482], ["H", 0.5, 0.8333, 0.2482], ["H", 0.5, 0.3333, 0.2482], ["H", 0.6667, 0.6667, 0.2482], ["H", 0.8333, 0.0, 0.2482], ["H", 0.6667, 0.1667, 0.2482], ["H", 0.8333, 0.5, 0.2482], ["H", 0.0, 0.8333, 0.2482], ["H", 0.0, 0.3333, 0.2482], ["O", 0.842, 0.1725, 0.6126], ["Sr", 0.9646, 0.0663, 0.7341], ["O", 0.6435, 0.5046, 0.742], ["Al", 0.2981, 0.4954, 0.6311], ["O", 0.3245, 0.4559, 0.8564], ["O", 0.1266, 0.4024, 0.8937], ["Sr", 0.0481, 0.1521, 0.648], ["Al", 0.01, 0.6452, 0.9451], ["O", 0.0483, 0.7047, 0.653], ["Al", 0.1442, 0.651, 0.6288], ["Sr", 0.0824, 0.4508, 0.7313], ["O", 0.8646, 0.6718, 0.9641], ["Al", 0.011, 0.1681, 0.9544], ["Al", 0.2863, 0.3711, 0.6955], ["O", 0.0034, 0.5009, 0.9649], ["Sr", 0.2568, 0.8663, 0.7479], ["O", 0.3167, 0.3062, 0.9146], ["Al", 0.6333, 0.8969, 0.9282], ["Sr", 0.8971, 0.3304, 0.9185], ["Sr", 0.4179, 0.3921, 0.7716], ["O", 0.3232, 0.1526, 0.6143], ["O", 0.1306, 0.7923, 0.7938], ["O", 0.6559, 0.6152, 0.857], ["Al", 0.1527, 0.2535, 0.8975], ["O", 0.9467, 0.8508, 0.871], ["Al", 0.7546, 0.8014, 0.8683], ["O", 0.3213, 0.6735, 0.9681], ["O", 0.7135, 0.3247, 0.7062], ["O", 0.6724, 0.878, 0.6141], ["Sr", 0.026, 0.6602, 0.8756], ["O", 0.2011, 0.7022, 0.7078], ["Sr", 0.3726, 0.9406, 0.6552], ["O", 0.3233, 0.1545, 0.9648], ["Al", 0.2995, 0.6493, 0.6861], ["O", 0.3356, 0.5414, 0.7101], ["O", 0.0125, 0.978, 0.6112], ["O", 0.7551, 0.8134, 0.7514], ["O", 0.1775, 0.0176, 0.7194], ["O", 0.1691, 0.717, 0.9206], ["O", 0.4549, 0.0722, 0.6993], ["O", 0.9794, 0.481, 0.7765], ["O", 0.3158, 0.3931, 0.6592], ["O", 0.5016, 0.5085, 0.9637], ["O", 0.86, 0.1776, 0.9664], ["O", 0.7034, 0.8235, 0.9028], ["Sr", 0.9209, 0.8648, 0.928], ["Sr", 0.7026, 0.2362, 0.7619], ["Al", 0.4911, 0.5308, 0.838], ["O", 0.7197, 0.0761, 0.7236], ["Sr", 0.6659, 0.7207, 0.6515], ["O", 0.0036, 0.5063, 0.6107], ["Sr", 0.5489, 0.8083, 0.7262], ["O", 0.1643, 0.8213, 0.6112], ["Al", 0.2532, 0.2846, 0.8373], ["O", 0.4275, 0.1585, 0.7561], ["O", 0.6448, 0.1946, 0.812], ["O", 0.9994, 0.1437, 0.9184], ["O", 0.1764, 0.0043, 0.9103], ["O", 0.8804, 0.5608, 0.9167], ["O", 0.4207, 0.3189, 0.7067], ["O", 0.1874, 0.1623, 0.8067], ["Al", 0.6782, 0.0422, 0.6278], ["Al", 0.3183, 0.153, 0.9281], ["O", 0.9374, 0.4164, 0.8575], ["O", 0.1675, 0.3456, 0.6113], ["Sr", 0.4875, 0.3292, 0.644], ["O", 0.4336, 0.8229, 0.7694], ["O", 0.234, 0.9531, 0.8523], ["O", 0.6719, 0.3427, 0.6134], ["O", 0.1731, 0.3453, 0.7645], ["Al", 0.1332, 0.9941, 0.8748], ["O", 0.816, 0.6349, 0.7933], ["Sr", 0.0081, 0.7767, 0.6977], ["O", 0.1094, 0.3401, 0.8258], ["Sr", 0.3308, 0.5307, 0.9316], ["O", 0.9055, 0.1006, 0.7885], ["O", 0.3099, 0.6578, 0.6111], ["O", 0.6777, 0.1104, 0.6616], ["Sr", 0.6456, 0.8583, 0.7944], ["O", 0.1632, 0.8143, 0.9663], ["O", 0.4805, 0.6051, 0.8059], ["Al", 0.313, 0.8046, 0.9466], ["O", 0.4706, 0.9819, 0.965], ["O", 0.4481, 0.346, 0.8276], ["O", 0.4756, 0.5215, 0.6143], ["O", 0.681, 0.0803, 0.9217], ["O", 0.0068, 0.0143, 0.9679], ["Sr", 0.7256, 0.432, 0.8308], ["O", 0.677, 0.8531, 0.9622], ["Al", 0.9938, 0.8207, 0.6316], ["Sr", 0.9864, 0.9055, 0.8152], ["Sr", 0.3806, 0.8737, 0.8789], ["O", 0.6845, 0.5312, 0.6773], ["O", 0.1611, 0.3289, 0.9662], ["Sr", 0.3784, 0.0791, 0.809], ["O", 0.4855, 0.1746, 0.9175], ["Al", 0.9784, 0.6419, 0.7794], ["O", 0.1465, 0.1623, 0.8653], ["O", 0.9322, 0.8823, 0.6612], ["Sr", 0.6266, 0.4591, 0.9288], ["O", 0.9511, 0.6973, 0.7455], ["O", 0.1972, 0.5588, 0.6552], ["Al", 0.3633, 0.1406, 0.7207], ["O", 0.839, 0.6794, 0.6135], ["O", 0.5131, 0.0093, 0.6124], ["O", 0.7567, 0.9138, 0.8414], ["O", 0.6625, 0.2994, 0.9631], ["O", 0.4455, 0.8077, 0.9219], ["O", 0.2277, 0.6513, 0.8522], ["Al", 0.5785, 0.1336, 0.9425], ["Sr", 0.839, 0.4332, 0.6507], ["Al", 0.7785, 0.6662, 0.7569], ["O", 0.0996, 0.2585, 0.7001], ["Al", 0.082, 0.2408, 0.7933], ["O", 0.4689, 0.787, 0.6745], ["Sr", 0.2541, 0.6251, 0.8009], ["Al", 0.6475, 0.1384, 0.6974], ["Sr", 0.8336, 0.1707, 0.8363], ["Al", 0.6256, 0.4304, 0.7081], ["Al", 0.14, 0.4623, 0.8577]]}, "structure_after_r2scan": {"lattice_angstrom": [[9.228, 5.328, 0.0], [-9.228, 5.328, 0.0], [0.0, 0.0, 47.433]], "sites_fractional": [["Si", 0.9976, 0.4999, 0.5762], ["Si", 0.1675, 0.8335, 0.576], ["Si", 0.0022, 0.9966, 0.5774], ["Si", 0.165, 0.3341, 0.5769], ["Si", 0.3304, 0.6674, 0.5761], ["Si", 0.3288, 0.1641, 0.5802], ["Si", 0.4952, 0.505, 0.5792], ["Si", 0.6682, 0.8426, 0.5792], ["Si", 0.4996, 0.0029, 0.5776], ["Si", 0.6665, 0.3354, 0.5792], ["Si", 0.8332, 0.6677, 0.5786], ["Si", 0.8377, 0.1708, 0.5775], ["C", 0.1654, 0.6669, 0.5633], ["C", 0.3337, 0.0018, 0.5648], ["C", 0.1657, 0.167, 0.5649], ["C", 0.3318, 0.5016, 0.5639], ["C", 0.4993, 0.8351, 0.565], ["C", 0.4976, 0.3359, 0.5668], ["C", 0.6658, 0.6711, 0.5668], ["C", 0.8359, 0.0023, 0.5649], ["C", 0.6678, 0.1688, 0.565], ["C", 0.8311, 0.5011, 0.5647], ["C", 0.9995, 0.8309, 0.5637], ["C", 0.9998, 0.3349, 0.5639], ["Si", 0.1663, 0.6666, 0.524], ["Si", 0.3336, 0.0007, 0.5248], ["Si", 0.1667, 0.1666, 0.525], ["Si", 0.3332, 0.4999, 0.5245], ["Si", 0.5001, 0.8336, 0.5248], ["Si", 0.4992, 0.3338, 0.5258], ["Si", 0.6664, 0.6675, 0.5256], ["Si", 0.8338, 0.0002, 0.525], ["Si", 0.6669, 0.1672, 0.525], ["Si", 0.8325, 0.5002, 0.5249], ["Si", 0.9997, 0.8324, 0.5244], ["Si", 0.9996, 0.333, 0.5244], ["C", 0.1667, 0.5, 0.5115], ["C", 0.3333, 0.8333, 0.5115], ["C", 0.1667, 1.0, 0.5115], ["C", 0.3333, 0.3333, 0.5115], ["C", 0.5, 0.6667, 0.5115], ["C", 0.5, 0.1667, 0.5115], ["C", 0.6667, 0.5, 0.5115], ["C", 0.8333, 0.8333, 0.5115], ["C", 0.6667, 1.0, 0.5115], ["C", 0.8333, 0.3333, 0.5115], ["C", 0.0, 0.6667, 0.5115], ["C", 0.0, 0.1667, 0.5115], ["Si", 0.1667, 0.5, 0.4716], ["Si", 0.3333, 0.8333, 0.4716], ["Si", 0.1667, 1.0, 0.4716], ["Si", 0.3333, 0.3333, 0.4716], ["Si", 0.5, 0.6667, 0.4716], ["Si", 0.5, 0.1667, 0.4716], ["Si", 0.6667, 0.5, 0.4716], ["Si", 0.8333, 0.8333, 0.4716], ["Si", 0.6667, 1.0, 0.4716], ["Si", 0.8333, 0.3333, 0.4716], ["Si", 0.0, 0.6667, 0.4716], ["Si", 0.0, 0.1667, 0.4716], ["C", 0.1667, 0.6667, 0.4583], ["C", 0.3333, 0.0, 0.4583], ["C", 0.1667, 0.1667, 0.4583], ["C", 0.3333, 0.5, 0.4583], ["C", 0.5, 0.8333, 0.4583], ["C", 0.5, 0.3333, 0.4583], ["C", 0.6667, 0.6667, 0.4583], ["C", 0.8333, 0.0, 0.4583], ["C", 0.6667, 0.1667, 0.4583], ["C", 0.8333, 0.5, 0.4583], ["C", 0.0, 0.8333, 0.4583], ["C", 0.0, 0.3333, 0.4583], ["Si", 0.1667, 0.6667, 0.4185], ["Si", 0.3333, 0.0, 0.4185], ["Si", 0.1667, 0.1667, 0.4185], ["Si", 0.3333, 0.5, 0.4185], ["Si", 0.5, 0.8333, 0.4185], ["Si", 0.5, 0.3333, 0.4185], ["Si", 0.6667, 0.6667, 0.4185], ["Si", 0.8333, 0.0, 0.4185], ["Si", 0.6667, 0.1667, 0.4185], ["Si", 0.8333, 0.5, 0.4185], ["Si", 0.0, 0.8333, 0.4185], ["Si", 0.0, 0.3333, 0.4185], ["C", 1.0, 0.5, 0.4053], ["C", 0.1667, 0.8333, 0.4053], ["C", 0.0, 0.0, 0.4053], ["C", 0.1667, 0.3333, 0.4053], ["C", 0.3333, 0.6667, 0.4053], ["C", 0.3333, 0.1667, 0.4053], ["C", 0.5, 0.5, 0.4053], ["C", 0.6667, 0.8333, 0.4053], ["C", 0.5, 1.0, 0.4053], ["C", 0.6667, 0.3333, 0.4053], ["C", 0.8333, 0.6667, 0.4053], ["C", 0.8333, 0.1667, 0.4053], ["Si", 1.0, 0.5, 0.3654], ["Si", 0.1667, 0.8333, 0.3654], ["Si", 0.0, 0.0, 0.3654], ["Si", 0.1667, 0.3333, 0.3654], ["Si", 0.3333, 0.6667, 0.3654], ["Si", 0.3333, 0.1667, 0.3654], ["Si", 0.5, 0.5, 0.3654], ["Si", 0.6667, 0.8333, 0.3654], ["Si", 0.5, 1.0, 0.3654], ["Si", 0.6667, 0.3333, 0.3654], ["Si", 0.8333, 0.6667, 0.3654], ["Si", 0.8333, 0.1667, 0.3654], ["C", 0.1667, 0.6667, 0.3521], ["C", 0.3333, 0.0, 0.3521], ["C", 0.1667, 0.1667, 0.3521], ["C", 0.3333, 0.5, 0.3521], ["C", 0.5, 0.8333, 0.3521], ["C", 0.5, 0.3333, 0.3521], ["C", 0.6667, 0.6667, 0.3521], ["C", 0.8333, 0.0, 0.3521], ["C", 0.6667, 0.1667, 0.3521], ["C", 0.8333, 0.5, 0.3521], ["C", 0.0, 0.8333, 0.3521], ["C", 0.0, 0.3333, 0.3521], ["H", 0.1667, 0.6667, 0.3296], ["H", 0.3333, 0.0, 0.3296], ["H", 0.1667, 0.1667, 0.3296], ["H", 0.3333, 0.5, 0.3296], ["H", 0.5, 0.8333, 0.3296], ["H", 0.5, 0.3333, 0.3296], ["H", 0.6667, 0.6667, 0.3296], ["H", 0.8333, 0.0, 0.3296], ["H", 0.6667, 0.1667, 0.3296], ["H", 0.8333, 0.5, 0.3296], ["H", 0.0, 0.8333, 0.3296], ["H", 0.0, 0.3333, 0.3296], ["Si", 0.0008, 0.4968, 1.0], ["Si", 0.1652, 0.8293, 0.0012], ["Si", 0.0016, 0.9986, 0.0023], ["Si", 0.1689, 0.3345, 0.001], ["Si", 0.3308, 0.6649, 0.0018], ["Si", 0.3309, 0.1639, 0.9988], ["Si", 0.5018, 0.501, 0.9977], ["Si", 0.6688, 0.8359, 0.997], ["Si", 0.4936, 0.9933, 0.0007], ["Si", 0.6657, 0.3255, 0.9984], ["Si", 0.8375, 0.6655, 0.9988], ["Si", 0.8375, 0.1664, 0.0007], ["C", 0.1642, 0.6636, 0.0145], ["C", 0.3312, 0.9981, 0.0134], ["C", 0.1686, 0.1671, 0.0139], ["C", 0.3357, 0.4998, 0.013], ["C", 0.5014, 0.8318, 0.0128], ["C", 0.5009, 0.3317, 0.0113], ["C", 0.6699, 0.6684, 0.0109], ["C", 0.8328, 0.9978, 0.0134], ["C", 0.6653, 0.1609, 0.0123], ["C", 0.8312, 0.4952, 0.012], ["C", 0.0003, 0.8311, 0.0136], ["C", 0.0016, 0.3335, 0.014], ["Si", 0.1657, 0.6657, 0.0536], ["Si", 0.3327, 0.9997, 0.0531], ["Si", 0.1675, 0.1671, 0.0533], ["Si", 0.3338, 0.4996, 0.053], ["Si", 0.501, 0.8333, 0.0529], ["Si", 0.5003, 0.3333, 0.0521], ["Si", 0.6674, 0.6673, 0.0519], ["Si", 0.8324, 0.999, 0.0531], ["Si", 0.6663, 0.1655, 0.0528], ["Si", 0.8323, 0.4988, 0.0524], ["Si", 0.9998, 0.8326, 0.0533], ["Si", 0.0004, 0.3337, 0.0534], ["C", 0.1667, 0.5, 0.0662], ["C", 0.3333, 0.8333, 0.0662], ["C", 0.1667, 1.0, 0.0662], ["C", 0.3333, 0.3333, 0.0662], ["C", 0.5, 0.6667, 0.0662], ["C", 0.5, 0.1667, 0.0662], ["C", 0.6667, 0.5, 0.0662], ["C", 0.8333, 0.8333, 0.0662], ["C", 0.6667, 1.0, 0.0662], ["C", 0.8333, 0.3333, 0.0662], ["C", 0.0, 0.6667, 0.0662], ["C", 0.0, 0.1667, 0.0662], ["Si", 0.1667, 0.5, 0.1062], ["Si", 0.3333, 0.8333, 0.1062], ["Si", 0.1667, 1.0, 0.1062], ["Si", 0.3333, 0.3333, 0.1062], ["Si", 0.5, 0.6667, 0.1062], ["Si", 0.5, 0.1667, 0.1062], ["Si", 0.6667, 0.5, 0.1062], ["Si", 0.8333, 0.8333, 0.1062], ["Si", 0.6667, 1.0, 0.1062], ["Si", 0.8333, 0.3333, 0.1062], ["Si", 0.0, 0.6667, 0.1062], ["Si", 0.0, 0.1667, 0.1062], ["C", 0.1667, 0.6667, 0.1195], ["C", 0.3333, 0.0, 0.1195], ["C", 0.1667, 0.1667, 0.1195], ["C", 0.3333, 0.5, 0.1195], ["C", 0.5, 0.8333, 0.1195], ["C", 0.5, 0.3333, 0.1195], ["C", 0.6667, 0.6667, 0.1195], ["C", 0.8333, 0.0, 0.1195], ["C", 0.6667, 0.1667, 0.1195], ["C", 0.8333, 0.5, 0.1195], ["C", 0.0, 0.8333, 0.1195], ["C", 0.0, 0.3333, 0.1195], ["Si", 0.1667, 0.6667, 0.1593], ["Si", 0.3333, 0.0, 0.1593], ["Si", 0.1667, 0.1667, 0.1593], ["Si", 0.3333, 0.5, 0.1593], ["Si", 0.5, 0.8333, 0.1593], ["Si", 0.5, 0.3333, 0.1593], ["Si", 0.6667, 0.6667, 0.1593], ["Si", 0.8333, 0.0, 0.1593], ["Si", 0.6667, 0.1667, 0.1593], ["Si", 0.8333, 0.5, 0.1593], ["Si", 0.0, 0.8333, 0.1593], ["Si", 0.0, 0.3333, 0.1593], ["C", 1.0, 0.5, 0.1724], ["C", 0.1667, 0.8333, 0.1724], ["C", 0.0, 0.0, 0.1724], ["C", 0.1667, 0.3333, 0.1724], ["C", 0.3333, 0.6667, 0.1724], ["C", 0.3333, 0.1667, 0.1724], ["C", 0.5, 0.5, 0.1724], ["C", 0.6667, 0.8333, 0.1724], ["C", 0.5, 1.0, 0.1724], ["C", 0.6667, 0.3333, 0.1724], ["C", 0.8333, 0.6667, 0.1724], ["C", 0.8333, 0.1667, 0.1724], ["Si", 1.0, 0.5, 0.2123], ["Si", 0.1667, 0.8333, 0.2123], ["Si", 0.0, 0.0, 0.2123], ["Si", 0.1667, 0.3333, 0.2123], ["Si", 0.3333, 0.6667, 0.2123], ["Si", 0.3333, 0.1667, 0.2123], ["Si", 0.5, 0.5, 0.2123], ["Si", 0.6667, 0.8333, 0.2123], ["Si", 0.5, 1.0, 0.2123], ["Si", 0.6667, 0.3333, 0.2123], ["Si", 0.8333, 0.6667, 0.2123], ["Si", 0.8333, 0.1667, 0.2123], ["C", 0.1667, 0.6667, 0.2256], ["C", 0.3333, 0.0, 0.2256], ["C", 0.1667, 0.1667, 0.2256], ["C", 0.3333, 0.5, 0.2256], ["C", 0.5, 0.8333, 0.2256], ["C", 0.5, 0.3333, 0.2256], ["C", 0.6667, 0.6667, 0.2256], ["C", 0.8333, 0.0, 0.2256], ["C", 0.6667, 0.1667, 0.2256], ["C", 0.8333, 0.5, 0.2256], ["C", 0.0, 0.8333, 0.2256], ["C", 0.0, 0.3333, 0.2256], ["H", 0.1667, 0.6667, 0.2482], ["H", 0.3333, 0.0, 0.2482], ["H", 0.1667, 0.1667, 0.2482], ["H", 0.3333, 0.5, 0.2482], ["H", 0.5, 0.8333, 0.2482], ["H", 0.5, 0.3333, 0.2482], ["H", 0.6667, 0.6667, 0.2482], ["H", 0.8333, 0.0, 0.2482], ["H", 0.6667, 0.1667, 0.2482], ["H", 0.8333, 0.5, 0.2482], ["H", 0.0, 0.8333, 0.2482], ["H", 0.0, 0.3333, 0.2482], ["O", 0.8409, 0.1699, 0.6127], ["Sr", 0.9614, 0.0548, 0.7334], ["O", 0.6351, 0.5058, 0.7399], ["Al", 0.2985, 0.4928, 0.631], ["O", 0.3194, 0.4469, 0.8559], ["O", 0.1224, 0.3976, 0.8935], ["Sr", 0.047, 0.1501, 0.6472], ["Al", 0.0094, 0.6435, 0.9457], ["O", 0.0511, 0.7022, 0.6532], ["Al", 0.1445, 0.6477, 0.6287], ["Sr", 0.0743, 0.4364, 0.7301], ["O", 0.8645, 0.6704, 0.9642], ["Al", 0.0116, 0.1643, 0.9544], ["Al", 0.2871, 0.3619, 0.6955], ["O", 0.0031, 0.4993, 0.9652], ["Sr", 0.2553, 0.8548, 0.7484], ["O", 0.3145, 0.3023, 0.9144], ["Al", 0.632, 0.8956, 0.9281], ["Sr", 0.8978, 0.3287, 0.9208], ["Sr", 0.4181, 0.3889, 0.7709], ["O", 0.319, 0.1494, 0.6141], ["O", 0.1213, 0.7641, 0.7933], ["O", 0.6517, 0.6057, 0.8574], ["Al", 0.1509, 0.2506, 0.8973], ["O", 0.9432, 0.8413, 0.8719], ["Al", 0.7525, 0.793, 0.8683], ["O", 0.3213, 0.6722, 0.9679], ["O", 0.7131, 0.3167, 0.7068], ["O", 0.6714, 0.875, 0.6141], ["Sr", 0.0208, 0.6511, 0.8763], ["O", 0.2011, 0.6919, 0.7084], ["Sr", 0.3773, 0.9318, 0.656], ["O", 0.3236, 0.1533, 0.9647], ["Al", 0.2991, 0.6386, 0.6864], ["O", 0.3329, 0.5298, 0.7107], ["O", 0.01, 0.9749, 0.6113], ["O", 0.7592, 0.8099, 0.7518], ["O", 0.1791, 0.009, 0.7209], ["O", 0.1673, 0.7132, 0.9206], ["O", 0.4557, 0.0586, 0.7011], ["O", 0.9566, 0.4533, 0.7751], ["O", 0.3155, 0.3903, 0.6593], ["O", 0.5008, 0.5068, 0.9637], ["O", 0.8615, 0.1751, 0.9665], ["O", 0.7005, 0.8212, 0.9023], ["Sr", 0.9164, 0.8601, 0.9284], ["Sr", 0.7138, 0.217, 0.7641], ["Al", 0.487, 0.5203, 0.8381], ["O", 0.7244, 0.0669, 0.723], ["Sr", 0.6702, 0.7147, 0.6505], ["O", 0.0034, 0.5045, 0.6106], ["Sr", 0.5498, 0.8002, 0.7263], ["O", 0.1636, 0.8186, 0.6112], ["Al", 0.2451, 0.2752, 0.8367], ["O", 0.4291, 0.1551, 0.7571], ["O", 0.6397, 0.1804, 0.8145], ["O", 0.9997, 0.1395, 0.9184], ["O", 0.1774, 0.9994, 0.9101], ["O", 0.8791, 0.5563, 0.9173], ["O", 0.4195, 0.306, 0.7058], ["O", 0.1732, 0.1511, 0.8063], ["Al", 0.6772, 0.0386, 0.6275], ["Al", 0.3171, 0.1502, 0.9282], ["O", 0.9344, 0.4117, 0.8568], ["O", 0.1675, 0.344, 0.6113], ["Sr", 0.4856, 0.3254, 0.6429], ["O", 0.4371, 0.8195, 0.77], ["O", 0.2218, 0.9444, 0.851], ["O", 0.6718, 0.3398, 0.6133], ["O", 0.1775, 0.3538, 0.7659], ["Al", 0.1281, 0.988, 0.875], ["O", 0.8079, 0.6187, 0.7924], ["Sr", 0.0117, 0.772, 0.6978], ["O", 0.1041, 0.3334, 0.8258], ["Sr", 0.33, 0.5277, 0.9319], ["O", 0.8949, 0.1114, 0.7859], ["O", 0.309, 0.6551, 0.6113], ["O", 0.6735, 0.1014, 0.6618], ["Sr", 0.648, 0.8497, 0.7944], ["O", 0.1625, 0.812, 0.9663], ["O", 0.4801, 0.5971, 0.8061], ["Al", 0.3119, 0.8029, 0.9467], ["O", 0.4691, 0.98, 0.965], ["O", 0.44, 0.3345, 0.827], ["O", 0.4749, 0.5192, 0.6142], ["O", 0.6805, 0.0794, 0.922], ["O", 0.0063, 0.0104, 0.9679], ["Sr", 0.7217, 0.421, 0.8312], ["O", 0.6762, 0.8519, 0.962], ["Al", 0.997, 0.819, 0.6314], ["Sr", 0.9918, 0.8878, 0.8161], ["Sr", 0.3684, 0.8649, 0.8791], ["O", 0.6832, 0.5197, 0.6762], ["O", 0.16, 0.3265, 0.9661], ["Sr", 0.3805, 0.0783, 0.809], ["O", 0.4853, 0.1735, 0.9176], ["Al", 0.9664, 0.6191, 0.7783], ["O", 0.1413, 0.1556, 0.8654], ["O", 0.9361, 0.8788, 0.6616], ["Sr", 0.6252, 0.4551, 0.9294], ["O", 0.9448, 0.6817, 0.7448], ["O", 0.1962, 0.5542, 0.6554], ["Al", 0.3653, 0.1317, 0.7216], ["O", 0.841, 0.6776, 0.6135], ["O", 0.5122, 0.007, 0.6125], ["O", 0.764, 0.9049, 0.8404], ["O", 0.6626, 0.2972, 0.9632], ["O", 0.4443, 0.808, 0.9216], ["O", 0.2251, 0.6455, 0.8519], ["Al", 0.5771, 0.1314, 0.9427], ["Sr", 0.8392, 0.4302, 0.6501], ["Al", 0.7755, 0.6578, 0.756], ["O", 0.1005, 0.249, 0.7005], ["Al", 0.0752, 0.2383, 0.7927], ["O", 0.4698, 0.7752, 0.6752], ["Sr", 0.2532, 0.6133, 0.8005], ["Al", 0.6486, 0.1312, 0.698], ["Sr", 0.8343, 0.1621, 0.8373], ["Al", 0.6243, 0.4217, 0.7074], ["Al", 0.1365, 0.4567, 0.8576]]}, "definitions": "The barrier for holes is the channel's valence edge less the insulator's, and that for electrons is the insulator's conduction edge less the channel's. By our own rule, the glass's valence edge passes over one filled level for every 20 anions, which in oxides usually puts it 0.2 to 0.7 eV under the highest, and with nitrogen can put it further. Its conduction edge passes over up to as many empty levels that are spread over fewer than ten atoms.", "run_times": ["r²SCAN and HSE06 on the channel's crystal (8 atoms): 8 s on 16 vCPUs (Intel Xeon).", "melt, quench and vibrations of the glass with PET-MAD, 6 runs (108 atoms): 1,453 to 2,055 s each on 4 vCPUs (AMD EPYC).", "r²SCAN relaxation of the glass in the DFT code, 6 runs (108 atoms): 130 to 742 s each on 16 vCPUs (AMD EPYC).", "levels of the glass in the DFT code, once with HSE06 and twice with dielectric-dependent PBE0, 6 runs (108 atoms): 203 to 327 s each on 16 vCPUs (AMD EPYC).", "melt and quench of the insulator on the channel with PET-MAD, 10 runs (288 atoms): 897 to 3,015 s each on 16 vCPUs (AMD EPYC, Intel Xeon).", "r²SCAN relaxation of the stack in the DFT code, 10 runs (384 atoms): 194 to 441 s each on 16 vCPUs (AMD EPYC, Intel Xeon)."]}